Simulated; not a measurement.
{"what": "The least recoil energy that knocks HfS₃ off a surface, as in sputtering and in the ion step of plasma atomic layer etching", "surface": "bare monoclinic HfO₂(-111), then modified (O replaced by S: 7 in the cell, or 5.3 per nm²)", "kick": "It's given to the group HfS₃, led by its Hf, with ligands that it shared with its neighbours, along the outward normal. All its atoms get the same velocity, whereas a real collision usually hits one. Of a recoil of the Hf alone, only 65% would be the motion of the group as a whole, so its threshold could be quite different.", "series": "Other records change the material, its ending, the modifier, its coverage, the kicked atoms or the angle.", "method": "Born–Oppenheimer molecular dynamics in plane-wave PAW DFT, with r²SCAN in VASP, a cutoff of 400 eV and no dipole correction. It has Γ alone, Gaussian smearing of 0.08 eV, whose free energy it follows, and the PAW files Hf_pv, O and S.", "search": "The kicked atoms are given one common velocity, and the rest start still, at 0 K. Velocity Verlet moves them on VASP's forces, with no thermostat and a time step that keeps each move under about 0.1 Å. As bonds stretch, the electrons are solved again from spin-polarised starts, and a lower state is taken. A trial near the threshold then goes back to about where that state became the lower. The energy that it still gains is added to the outward motion of the kicked atoms and their ligands. A trial ends once the leading atom has turned back, or has come clear, with whatever it carries, by 2.5 Å more than the covalent radii's sum and at least 4 Å, or by 0.8 Å less once it's over the whole slab and pulled by under 0.2 eV/Å. One that does neither in 1.6 ps or 700 steps, or that nears the slab's next image, counts as not leaving. One that is clear counts as leaving if it has energy to spare. That is its kinetic energy along the normal, less the binding that remains and the numerical drift of the total energy, of which a hot molecule, or one with atoms that weren't kicked, is charged only its rise's share. The binding comes from the slab and the fragment calculated apart, each neutral and as it stands. Kicks are tried until one that takes it off and one that doesn't lie within 6%. That assumes that a stronger kick never does less, which can fail where the atom runs into others or can take them with it. Where that seemed likely, a weaker kick was tried too.", "limits": "This is one site and one direction, and counts only the first flight. What leaves is taken to be neutral, and the electrons stay in their lowest state that was found. Their total spin is free to change, which a real flight may be too quick for, and would then cost more. There are no vibrations, which would spread the threshold, and no spin–orbit coupling, which would lower it for a heavy open-shell atom. It isn't the ion energy at which sputtering begins, since an ion passes on only part of its energy, and that has to be turned outwards.", "check_against_measurements": "Three thresholds in r²SCAN were checked against electron-beam damage. A threshold's largest part is the energy to free an atom, which was checked by 24 elements' cohesive energies, without zero-point or spin–orbit terms. In r²SCAN those are a mean of 0.36 eV (6%) off, and the differences between elements 0.51 eV (25%), of which 94% have the right sign. The three thresholds meet the marks that were set beforehand, and those differences miss theirs, of 20%. Neither check has a surface of this sort, so it's unchecked.", "slab": "Hf₃₆O₆₅S₇, over 131 Å². The slab was cut from the bulk crystal, with 3 trilayers, of which the lowest is held. Its back is bare and relaxed. The modified layer is the lowest, in r²SCAN+rVV10 in our DFT code, of those that learned potentials proposed after 8,741 trial structures. A plasma leaves a layer that is less ordered, and often thicker. Its lattice is r²SCAN+rVV10's, from our DFT code. Its free atoms were relaxed in r²SCAN in VASP, to a largest force of 0.04 eV/Å.", "threshold_in_r²SCAN": {"eV": 16.8, "between_eV": [16.59, 17.5], "found": "where the spare energy vanishes, by interpolation", "the_Hf_leaves_just_above_it_as": "HfS₂"}, "the_kicked_atoms": {"about": "In r²SCAN, before the kick. Bonds are judged by distance, up to 1.25 times the covalent radii's sum, but none is counted between a compound's cations, and only one for an H on a non-metal. Bader's charges scatter by about 0.1 e between like atoms.", "kicked_mass_Da": 274.7, "depth_of_the_Hf_under_the_highest_atom_Å": 1.44, "bonds_to_the_rest_Å": {"Hf–O": [2.03, 2.05, 2.26], "S–Hf": [2.47, 2.49, 2.5, 2.58, 2.61]}, "bonds_within_the_group_Å": {"Hf–S": [2.39, 2.53, 2.6]}, "Bader_charges_e": {"the_kicked_Hf": 2.37, "the_whole_group": -0.91, "mean_of_the_atoms_that_hold_it": {"Hf": 2.5, "O": -1.31}}, "the_slab's_gap_on_these_k_points_eV": 2.66}, "frozen_removal_energy": {"about": "The energy to take the kicked atoms far away with every atom frozen, theirs and the slab's, as single points on the r²SCAN structure. The slab and the free atoms are each neutral, and each the lowest that a few starting spins led to. The other methods start from r²SCAN's electronic states, and only rVV10 has long-range dispersion. Nothing relaxes, so it's more than a desorption energy.", "eV": {"r²SCAN": 17.39, "r²SCAN+rVV10": 18.15, "PBEsol": 17.15, "RPBE": 14.22, "HSE06": 17.32}, "the_methods": "agree that it costs energy", "spread_eV": 3.93, "spread_%_of_r²SCAN's": 22.6, "moments_in_r²SCAN_μB": {"free HfS₃": 2, "the slab that is left": 2.0}}, "trials_in_r²SCAN": [{"kick_eV": 16.59, "outcome": "HfS₂ comes clear, but would fall back", "kicked_atoms_that_the_Hf_left_behind": ["S"], "after_fs": 364, "steps_calculated": 124, "highest_rise_of_the_group's_centre_Å": 4.92, "binding_that_remains_eV": 0.23, "spare_eV": -0.24, "drift_of_the_total_energy_%_of_the_kick": 3.2}, {"kick_eV": 17.5, "outcome": "HfS₂ leaves", "kicked_atoms_that_the_Hf_left_behind": ["S"], "after_fs": 305, "steps_calculated": 105, "highest_rise_of_the_group's_centre_Å": 5.36, "kinetic_energy_along_the_normal_eV": 1.26, "binding_that_remains_eV": 0.23, "spare_eV": 0.76, "drift_of_the_total_energy_%_of_the_kick": 2.7}, {"kick_eV": 24.65, "outcome": "HfS₂ leaves", "kicked_atoms_that_the_Hf_left_behind": ["S"], "after_fs": 172, "steps_calculated": 73, "highest_rise_of_the_group's_centre_Å": 5.32, "kinetic_energy_along_the_normal_eV": 8.73, "binding_that_remains_eV": 0.07, "spare_eV": 8.5, "gained_by_changes_of_spin_state_eV": 0.05, "drift_of_the_total_energy_%_of_the_kick": 0.8}], "the_slowest_flight_that_left": {"about": "In r²SCAN, after the kick of 17.5 eV. The rise, the kinetic energy and the pull are along the normal, for the centre of mass of the kicked atoms with any ligands that hung on them, less any that have broken away. Their moment is that within the PAW spheres, which hold only part of it.", "columns": ["fs", "rise_Å", "kinetic_energy_eV", "the_cell's_potential_energy_eV", "pull_back_eV_per_Å", "moment_μB"], "rows": [[15.54, 0.53, 14.63, 2.54, 8.45, 0.0], [34.06, 1.07, 10.02, 5.48, 7.9, 0.0], [53.74, 1.54, 6.69, 6.81, 6.18, 0.0], [77.72, 2.01, 4.47, 8.08, 2.56, 0.0], [107.72, 2.53, 4.31, 9.45, 0.65, 0.0], [137.72, 3.02, 3.26, 10.87, 3.01, 0.0], [176.72, 3.53, 1.72, 13.73, 2.96, 0.0], [194.71, 4.18, 1.79, 13.05, 1.25, 0.0], [223.99, 4.51, 1.54, 12.44, 0.43, 0.0], [271.9, 5.02, 1.36, 13.15, 0.36, 0.0]], "hardest_pull_eV_per_Å": 8.76, "at_a_rise_of_Å": 0.69, "as_HfS₂_comes_clear": {"angle_from_the_normal_deg": 15, "kinetic_energy_of_its_sideways_motion_eV": 0.09, "kinetic_energy_of_its_rotation_and_vibration_eV": 0.72, "kinetic_energy_of_the_slab_eV": 2.9, "largest_move_of_an_atom_of_the_slab_Å": 0.72}}, "tests_of_the_method": {"The frozen removal energy in r²SCAN on a shifted 2×2 mesh": {"eV": 17.41, "difference_eV": 0.01, "difference_%": 0.1}, "The whole search in PBEsol, on the slab relaxed in it at the same lattice": {"eV": 16.39, "difference_eV": -0.42, "difference_%": -2.5, "between_eV": [16.33, 17.23]}, "The whole search in RPBE, on the slab relaxed in it at the same lattice": {"eV": 14.32, "difference_eV": -2.49, "difference_%": -14.8, "between_eV": [14.13, 14.4]}}, "structure": {"about": "In Å, with atoms counted from 0.", "cell": [[11.87, 0.0, 0.0], [-4.945, 11.033, 0.0], [0.0, 0.0, 23.4]], "symbols": ["O", "O", "O", "O", "O", "O", "O", "O", "O", "Hf", "Hf", "Hf", "O", "O", "O", "Hf", "Hf", "Hf", "Hf", "Hf", "Hf", "O", "O", "O", "Hf", "Hf", "Hf", "O", "O", "O", "O", "O", "O", "O", "O", "O", "O", "O", "O", "O", "O", "O", "O", "O", "O", "Hf", "Hf", "Hf", "O", "O", "O", "Hf", "Hf", "Hf", "Hf", "Hf", "Hf", "O", "O", "O", "Hf", "Hf", "Hf", "O", "O", "O", "O", "O", "O", "O", "O", "O", "O", "O", "O", "O", "O", "O", "O", "O", "Hf", "Hf", "Hf", "O", "O", "Hf", "Hf", "Hf", "Hf", "Hf", "Hf", "O", "O", "Hf", "Hf", "Hf", "O", "O", "O", "O", "S", "O", "S", "S", "S", "S", "S", "S"], "positions": [[-3.286, 10.529, 2.0], [2.319, 6.852, 2.0], [7.924, 3.174, 2.0], [4.985, 4.093, 2.448], [10.59, 0.416, 2.448], [-0.62, 7.771, 2.448], [4.385, 0.5, 2.553], [5.045, 7.855, 2.553], [-1.22, 4.177, 2.553], [-1.768, 9.662, 2.904], [3.837, 5.984, 2.904], [9.442, 2.306, 2.904], [2.559, 4.306, 2.949], [8.164, 0.628, 2.949], [-3.046, 7.983, 2.949], [3.79, 2.556, 3.16], [4.451, 9.911, 3.16], [-1.815, 6.234, 3.16], [0.645, 3.773, 3.445], [6.25, 0.095, 3.445], [6.91, 7.45, 3.445], [1.771, 1.988, 3.136], [2.431, 9.343, 3.136], [8.036, 5.665, 3.136], [0.579, 0.316, 3.425], [1.239, 7.671, 3.425], [6.844, 3.994, 3.425], [5.826, 2.098, 3.943], [6.486, 9.454, 3.943], [0.221, 5.776, 3.943], [0.09, 9.564, 4.154], [5.695, 5.886, 4.154], [-0.571, 2.208, 4.154], [-2.697, 10.416, 4.492], [2.908, 6.738, 4.492], [8.513, 3.06, 4.492], [3.708, 2.845, 5.122], [4.387, 10.203, 5.118], [-1.886, 6.527, 5.12], [1.011, 3.827, 5.49], [6.619, 0.141, 5.491], [7.285, 7.515, 5.498], [0.234, 0.276, 5.716], [0.892, 7.62, 5.726], [6.497, 3.954, 5.719], [5.475, 2.021, 6.029], [6.15, 9.38, 6.023], [-0.121, 5.693, 6.021], [4.238, 0.419, 6.311], [4.9, 7.775, 6.302], [-1.375, 4.099, 6.318], [0.377, 9.58, 6.29], [5.98, 5.909, 6.289], [-0.289, 2.232, 6.286], [-2.67, 10.886, 6.495], [2.938, 7.18, 6.478], [8.528, 3.514, 6.485], [-1.578, 9.046, 6.522], [4.034, 5.353, 6.512], [9.636, 1.678, 6.511], [2.778, 3.757, 6.727], [8.384, 0.092, 6.7], [-2.825, 7.456, 6.713], [1.736, 1.832, 7.087], [2.439, 9.166, 7.059], [8.023, 5.502, 7.081], [1.622, 5.571, 7.226], [7.222, 1.91, 7.2], [-3.975, 9.301, 7.235], [4.527, 2.975, 7.569], [5.197, 10.309, 7.572], [-1.071, 6.646, 7.562], [0.356, 9.822, 8.374], [5.942, 6.211, 8.382], [-2.404, 10.91, 8.682], [3.177, 7.142, 8.621], [8.732, 3.454, 8.631], [2.485, 3.664, 8.818], [8.069, 0.007, 8.754], [-3.134, 7.394, 8.772], [1.339, 1.717, 9.347], [2.094, 9.011, 9.268], [7.663, 5.378, 9.314], [0.172, 0.088, 9.697], [0.859, 7.414, 9.705], [1.885, 5.642, 9.346], [7.453, 1.941, 9.327], [-3.69, 9.356, 9.347], [4.47, 3.202, 9.585], [5.089, 10.513, 9.559], [-1.167, 6.83, 9.549], [5.516, 1.42, 9.38], [-0.028, 5.108, 9.487], [-0.515, 10.802, 9.923], [5.028, 7.212, 9.862], [-1.3, 3.54, 9.839], [11.529, 2.527, 8.388], [3.939, 8.984, 10.226], [6.278, 8.808, 9.549], [6.444, 3.743, 9.724], [-2.609, 1.542, 10.984], [-2.355, 5.327, 10.227], [6.817, 6.455, 11.334], [1.307, 10.138, 11.321], [3.699, 5.294, 11.007], [-1.886, 8.869, 11.005], [0.394, 2.83, 11.367], [3.234, 1.663, 11.103]], "held_atoms": [0, 1, 2, 3, 4, 5, 6, 7, 8, 9, 10, 11, 12, 13, 14, 15, 16, 17, 18, 19, 20, 21, 22, 23, 24, 25, 26, 27, 28, 29, 30, 31, 32, 33, 34, 35], "kicked_atoms": [93, 103, 107, 105], "direction_of_the_kick": [0, 0, 1], "moves_of_over_0.2_Å_by_the_end_of_the_trial_at_17.5_eV": {"O 69": [-0.06, -0.29, 0.04], "O 72": [0.16, -0.17, -0.08], "O 73": [0.15, 0.21, 0.13], "O 74": [-0.35, 0.06, -0.07], "O 75": [0.13, -0.16, 0.08], "O 78": [-0.14, -0.11, 0.14], "Hf 80": [-0.16, -0.04, -0.14], "Hf 81": [0.07, -0.1, -0.25], "Hf 82": [0.07, 0.14, 0.19], "O 83": [-0.22, 0.07, -0.13], "O 91": [0.06, 0.17, 0.6], "O 92": [0.02, 0.06, 0.2], "Hf 93": [-0.21, 0.34, 5.65], "O 99": [-0.01, 0.12, -0.5], "S 102": [-0.1, -0.25, 0.23], "S 103": [-0.73, 0.5, 6.11], "S 104": [0.13, -0.23, 0.03], "S 105": [-0.63, -0.01, 0.35], "S 106": [0.32, -0.14, -0.06], "S 107": [0.89, 0.0, 3.0]}}, "run_times": ["r²SCAN relaxation in VASP (108 atoms): 1,115 s on 32 vCPUs (Intel Xeon).", "single point in VASP (r²SCAN), 7 runs (104 to 108 atoms): 91 to 881 s each on 32 vCPUs (AMD EPYC, Intel Xeon).", "single points of a free atom or molecule in VASP, in several spin states (r²SCAN), 4 runs (3 to 4 atoms): 111 to 327 s each on 16 vCPUs (AMD EPYC, Intel Xeon).", "a leg of a r²SCAN trajectory in VASP, 6 runs (108 atoms): 2,860 to 4,638 s each on 32 vCPUs (AMD EPYC, Intel Xeon).", "PBEsol relaxation in VASP (108 atoms): 252 s on 32 vCPUs (AMD EPYC).", "a leg of a PBEsol trajectory in VASP, 2 runs (108 atoms): 3,034 to 3,786 s each on 32 vCPUs (Intel Xeon).", "single point in VASP (PBEsol), 2 runs (105 atoms): 234 to 251 s each on 32 vCPUs (AMD EPYC).", "single points of a free atom or molecule in VASP, in several spin states (PBEsol), 2 runs (3 atoms): 39 to 68 s each on 16 vCPUs (AMD EPYC, Intel Xeon).", "RPBE relaxation in VASP (108 atoms): 277 s on 32 vCPUs (AMD EPYC).", "a leg of a RPBE trajectory in VASP, 6 runs (108 atoms): 517 to 4,539 s each on 32 vCPUs (AMD EPYC, Intel Xeon).", "single point in VASP (RPBE), 4 runs (105 atoms): 158 to 266 s each on 32 vCPUs (AMD EPYC).", "single points of a free atom or molecule in VASP, in several spin states (RPBE), 4 runs (3 atoms): 54 to 56 s each on 16 vCPUs (AMD EPYC, Intel Xeon).", "single points in VASP (r²SCAN, r²SCAN+rVV10, PBEsol, RPBE), 2 runs (104 to 108 atoms): 237 to 507 s each on 32 vCPUs (AMD EPYC, Intel Xeon).", "single points of a free atom or molecule in VASP, in several spin states (r²SCAN, r²SCAN+rVV10, PBEsol, RPBE) (4 atoms): 366 s on 16 vCPUs (Intel Xeon).", "r²SCAN single point in VASP, with Bader's charges by critic2 (108 atoms): 119 s on 32 vCPUs (AMD EPYC).", "single points in VASP (r²SCAN, HSE06), 2 runs (104 to 108 atoms): 950 to 1,502 s each on 32 vCPUs (AMD EPYC).", "single points of a free atom or molecule in VASP, in several spin states (r²SCAN, HSE06) (4 atoms): 853 s on 16 vCPUs (Intel Xeon)."]}